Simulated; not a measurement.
{"series": "Ru(CO)*, on the clean faces of conductors", "what_changes": "the face", "about": "These values are gathered from the members' own records, and the series may have further members that aren't given here. A pair of members is compared in the methods that have both. The methods disagree on it if two put it in opposite orders, each by more than any stated margin, and it's otherwise too close to tell if one is within that margin. Signs are counted likewise. A percentage is null where the mean size is within the margin. Agreement between methods doesn't show that they're right.", "quantities": [{"quantity": "the energy of Ru(solid) + CH4(g) + H2O(g) → Ru(CO)* + 3 H2(g), in eV", "methods_and_checks": ["Plane-wave PAW DFT. rev-vdW-DF2 made the structures and vibrations, from starts that learned potentials proposed, and r²SCAN+rVV10, optB88-vdW and RPBE are single points on those structures. optB88-vdW is close kin to rev-vdW-DF2, so their agreement shows little, and RPBE has no dispersion, so it binds large fragments too weakly. A star marks what is adsorbed. Each fragment is alone in its cell on a clean face, where a film that grows is crowded and rough. Energies are electronic, with no zero-point energy unless they say so. Against 9 binding energies of H, O and small molecules on Ru, Rh and Ir, derived from measurements, the mean absolute error was 0.33 eV (29% of the mean size) in rev-vdW-DF2, 0.49 (43%) in r²SCAN+rVV10, 0.33 (29%) in optB88-vdW and 0.29 (25%) in RPBE. In rev-vdW-DF2, all of them were too strong. RPBE's error is mostly that of NH₃ and two alkanes, which it binds too weakly or not at all. In rev-vdW-DF2, 7 differences between them of over 0.2 eV (0.61 on average) were 25% off, and 100% had the right sign. So rev-vdW-DF2 missed our pass mark (0.2 eV and 25%, with differences under 50% off and 85% right in sign). Trends between faces are barely tested. No measured case had a halogen, a precursor or a large ligand, or was on Mo or a compound. In all 26 whole reactions that were checked against tabulated enthalpies (of metal halides, carbonyls and RuO₄), all four methods put the way from the gaseous precursor to the film too far uphill, by a mean 1.6 to 1.9 eV a molecule (47% to 57% of the mean size). Their spread doesn't show this error, and how it's shared among the steps is unknown."], "members": [{"member": "CsCl-type RuSi(110)", "rev-vdW-DF2": 2.59, "r²SCAN+rVV10": 2.72, "optB88-vdW": 2.42, "RPBE": 2.67}, {"member": "Ru(0001)", "rev-vdW-DF2": 2.26, "r²SCAN+rVV10": 2.43, "optB88-vdW": 2.13, "RPBE": 2.52}, {"member": "Ru(10-11)", "rev-vdW-DF2": 1.46, "r²SCAN+rVV10": 1.58, "optB88-vdW": 1.41, "RPBE": 1.87}, {"member": "Ru(10-15)", "rev-vdW-DF2": 1.06, "r²SCAN+rVV10": 1.19, "optB88-vdW": 1.0, "RPBE": 1.39}, {"member": "RuAl(100)", "rev-vdW-DF2": 2.01, "r²SCAN+rVV10": 2.55, "optB88-vdW": 1.77, "RPBE": 1.86}, {"member": "RuAl(110)", "note": "In DFT 1 of its 5 starts didn't stay whole, and the lowest of those became Ru* + CO*, so this minimum may be a high and short-lived one, whose energy is no guide to how strongly the face binds it.", "rev-vdW-DF2": 2.51, "r²SCAN+rVV10": 2.64, "optB88-vdW": 2.42, "RPBE": 2.82}], "agreement": {"margin": 0.05, "all methods but RPBE": {"on_each_member's_sign": {"agree": 6, "disagree": 0}, "on_each_pair's_order": {"agree": 13, "disagree": 1, "too_close_to_tell": 1}}, "all methods": {"on_each_member's_sign": {"agree": 6, "disagree": 0}, "on_each_pair's_order": {"agree": 12, "disagree": 2, "too_close_to_tell": 1}}, "r²SCAN+rVV10 against rev-vdW-DF2": {"on_each_member's_sign": {"agree": 6, "disagree": 0}, "on_each_pair's_order": {"agree": 14, "disagree": 1}, "mean_difference": 0.203, "mean_absolute_difference_as_percent_of_the_mean_size": 10.3, "mean_absolute_difference_in_changes_between_members_as_percent_of_their_mean_size": 20.1}, "optB88-vdW against rev-vdW-DF2": {"on_each_member's_sign": {"agree": 6, "disagree": 0}, "on_each_pair's_order": {"agree": 14, "disagree": 0, "too_close_to_tell": 1}, "mean_difference": -0.123, "mean_absolute_difference_as_percent_of_the_mean_size": 6.2, "mean_absolute_difference_in_changes_between_members_as_percent_of_their_mean_size": 11.9}, "RPBE against rev-vdW-DF2": {"on_each_member's_sign": {"agree": 6, "disagree": 0}, "on_each_pair's_order": {"agree": 13, "disagree": 1, "too_close_to_tell": 1}, "mean_difference": 0.207, "mean_absolute_difference_as_percent_of_the_mean_size": 13.0, "mean_absolute_difference_in_changes_between_members_as_percent_of_their_mean_size": 32.6}}}]}